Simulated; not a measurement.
{"formula": "ScNiSb", "space_group": "F-43m", "property": "relaxed structure and formation energy", "method": {"name": "r²SCAN", "program": "dft", "known_error": "On compounds other than oxides and halides in our tests, it missed measured formation enthalpies by 0.06 eV per atom and volumes by 1.6% on average."}, "notes": ["A learned potential took the relaxation's first steps, and DFT finished it. No distortion of lower symmetry was looked for, except any that an order of spins or orbitals brings, so the crystal may be unstable against one.", "The values with spin–orbit coupling rest on a further run, with no atom moved. All the others leave it out.", "The hull is built from a list of measured and predicted phases of these elements, in the same method. Most of those were relaxed by a learned potential and then loosely by DFT, which in a few left the potential's cell as it was.", "In our tests the cohesive energies of 22 transition metals missed by 0.4 eV per atom on average, and a compound carries its elements' errors in proportion."], "caution": "Some of these results are doubtful; see the notes after them.", "structure": {"cell": {"a": 6.077}, "sites": [["Sc", "4a", 0, 0, 0], ["Ni", "4c", 0.25, 0.25, 0.25], ["Sb", "4b", 0.5, 0.5, 0.5]], "relaxed_in": "r²SCAN", "before_relaxation": {"source": "a calculated one from the Materials Project", "space_group": "F-43m", "cell": {"a": 6.083}, "sites": [["Sc", "4a", 0, 0, 0], ["Ni", "4c", 0.25, 0.25, 0.25], ["Sb", "4b", 0.5, 0.5, 0.5]]}}, "values": {"formation_energy_eV_per_atom": -0.986, "energy_above_hull_meV_per_atom": 0, "cohesive_energy_eV_per_atom": 4.73, "band_gap_eV": 0.36, "gap_is_direct": false, "least_direct_gap_eV": 1.33, "density_g_per_cm3": 6.67, "volume_Å3_per_atom": 18.7, "magnetic_order": "none", "formation_energy_with_spin_orbit_eV_per_atom": -0.983, "band_gap_with_spin_orbit_eV": 0.33, "least_direct_gap_with_spin_orbit_eV": 1.29, "dimensions_of_bonding": 3, "is_polar": false, "nearest_neighbours_Å": {"Ni–Sb": 2.63, "Sc–Ni": 2.63}, "neighbours": {"Sc": "4 Ni at 2.63 Å and 6 Sb at 3.04 Å", "Ni": "4 Sb at 2.63 Å and 4 Sc at 2.63 Å", "Sb": "4 Ni at 2.63 Å and 6 Sc at 3.04 Å"}, "lowest_mixture_of_other_formulas": [{"formula": "ScSb", "space_group": "Fm-3m", "share_of_atoms": 0.667, "formation_energy_eV_per_atom": -1.121, "structure_is_from": "the Materials Project"}, {"formula": "Ni", "share_of_atoms": 0.333}], "energy_above_that_mixture_meV_per_atom": -239}, "measured": ["Measured: band gap 0.38 eV (Arrhenius fit of resistivity)."], "notes_on_the_results": {"notes": ["With a gap as narrow as this crystal's, r²SCAN can put the wrong valley lowest, as it does in Ge.", "The formation energy is relative to hcp Sc (ferromagnetic in r²SCAN, unlike the real metal; the moments lower it by about 40 meV per atom), ferromagnetic fcc Ni and rhombohedral Sb.", "Learned potentials relaxed some other structures of this formula and put them higher, and DFT didn't calculate them. The nearest is in space group Pnma, and is estimated to lie about 165 meV per atom higher.", "The relaxed crystal is itself among the listed phases, one from the Materials Project, and the Materials Project or the COD lists a sample in its space group.", "No moments survive from a start with parallel spins.", "The band gap is indirect, from Γ to X. The least direct gap lies at a point near k = (0.2, 0.08, 0). Here k is in the reciprocal axes of the conventional cell.", "Without spin–orbit coupling, a narrow gap in r²SCAN of a compound of Sb, Te, Hg or Tl can be too wide as well as too narrow."]}, "run_times": {"relaxation_and_ground_state": ["r²SCAN single point, 6 runs (3 atoms): from 2 s (864 k-points) to 10 s (6×6×6 k-mesh, spin-polarised) on 4 vCPUs, summing to 23 s.", "r²SCAN relaxation (3 atoms, 7×7×7 k-mesh, 4 steps): 9 s on 4 vCPUs (Intel Xeon).", "r²SCAN single point with band energies, 5 runs (3 atoms, 7×7×7 k-mesh): from 3 s (bands at 13 k-points) to 5 s (bands at 84 k-points) on 4 vCPUs (Intel Xeon), summing to 17 s.", "r²SCAN+SOC single point with band energies (3 atoms, 6×6×6 k-mesh, bands at 10 k-points): 14 s on 4 vCPUs (Intel Xeon).", "Together these used 4.2 vCPU-minutes."]}}